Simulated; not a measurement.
{"formula": "WMnB", "space_group": "Pnma", "property": "magnetic moments under pressure", "method": {"name": "r²SCAN, from cells of slightly less and more volume with the shape and atoms relaxed, at 0 K", "program": "dft", "known_error": "In our tests of r²SCAN on three strongly magnetic metals, the net moment's fall with pressure was within 12% of the measured one in two of them, but three times too small in YFe₂, and in 29 crystals whose d ln m/d ln V was 1 or more, another meta-GGA found no magnetic order in half, and typically differed by a factor of two in the rest."}, "notes": ["r²SCAN can give V, Cr or Mn moments that are too large, or that the real metal lacks, and may then make it far too soft. In one test, on ten metals in which a third or more of the atoms were of those elements and had at least 1 μB, three bulk moduli were 24 to 43% below the measured ones, and the rest within 18%.", "The values leave out spin–orbit coupling.", "The remaining notes are on the crystal's structure and ground state.", "r²SCAN can give a metal moments that are too large, or that the real one lacks, and can choose the wrong order."], "caution": "The crystal's structure or ground state is in some doubt; see the notes after the results.", "values": {"log_moment_slope_with_log_volume": 1.57, "hydrostatic_bulk_modulus_GPa": 308}, "structure": {"cell": {"a": 5.826, "b": 3.157, "c": 6.937}, "sites": [["W", "4c", 0.0313, 0.25, 0.1727], ["Mn", "4c", 0.1418, 0.25, 0.5582], ["B", "4c", 0.2646, 0.25, 0.8648]], "relaxed_in": "r²SCAN", "starting_structure": "a calculated one from the Alexandria database"}, "ground_state": {"method": "r²SCAN", "program": "dft", "energy_above_hull_meV_per_atom": 4, "magnetic_order": "ferromagnetic"}, "notes_on_the_results": {"notes": ["With 2% less and more volume (steps of 0.02 in ln V), and the shape and atoms relaxed, in the same magnetic order, the pressure changes by +6.42 and −5.88 GPa, which is a bulk modulus of 308 GPa. Each 1% of volume changes a by 0.31%, b by 0.34% and c by 0.35%.", "The integral of the spin density's size, which is 0.78 μB per atom, changes by −3.09% when squeezed and by +3.19% when stretched, so d ln m/d ln V is 1.57. The net moment changes by −0.032 and +0.030 μB per formula unit.", "The remaining notes are on the crystal's structure and ground state.", "Learned potentials relaxed some other structures of this formula and put them higher, and DFT didn't calculate them, so one may still be lower."]}, "run_times": {"this_property": ["r²SCAN relaxation in a fixed cell, 6 runs (12 atoms, 660 k-points, spin-polarised): from 34 s to 63 s (both of those: 3 steps) on 16 vCPUs (Intel Xeon), summing to 5.2 min."]}}